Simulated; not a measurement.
{"material": "amorphous SiO₂/largely crystalline HfO₂ with an oxide layer of 75% Po and 25% In", "family": "dipole layers between amorphous silica and largely crystalline hafnia", "design": {"dopant": "Po", "codopant": "In", "share": 25}, "added_cations_1e14_per_cm2": {"In": 1.81, "Po": 5.44}, "method": "Learned potentials made this structure. NEP89 quenched the two films, and PET-MAD relaxed them, and then, with every mass set to 25 u, melted the middle of the stack at 5000 K, held it at 3200 K for 4.5 ps, cooled it to 1400 K in 9 ps and then to 100 K, and relaxed it. r²SCAN at 500 eV (PAW, Γ point, dipole correction) then relaxed it for up to 12 steps, towards 0.12 eV/Å. Atoms tagged 0 stayed where the potentials put them, and those tagged 2 moved as one body. The undoped stacks' and crystalline oxides' values were calculated beforehand in the DFT code, with the same PAW files. A threshold shift is the vacuum step of a blank, which is the same stack with a layer of HfO₂, less this stack's.", "check_against_measurements": "This method missed its check: for six elements, differences between mean shifts were 0.32 V off, where 0.25 was allowed and predicting no change gives 0.44. That supports a large change's direction, and not its size. The other quantities are unchecked. No measured shift was compared for In. No measured shift was compared for Po.", "limits": "There is no silicon channel, gate metal or fixed charge, and the layer was put at the interface by hand. The potentials have no explicit long-range electrostatics. PET-MAD's energies favour large dipoles more than r²SCAN's do, so it probably exaggerates differences between layers. The slab's free faces can set its gap. The melt's height is fixed by an assumed volume for each oxide, which the added thickness mostly repeats.", "note": "This is one small glass. Its step scatters from glass to glass by 0.6 to 1.2 V, depending on the layer, so only the mean of many is a prediction. A state's shares are as the DFT code divides it among the atoms, and another division would give other shares.", "zero_of_the_shifts": "The blank only adds HfO₂ to HfO₂, which should shift nothing, yet its vacuum step lies 0.26 ± 0.05 V from that of the stack with no layer, for an unknown cause. So the zero of these shifts is unsure by about that much, and those from the blank were mostly more negative than the measured ones.", "threshold_shift_of_all_cells_V": {"mean": -0.716, "standard_error": 0.068, "cells": 125, "mean_from_the_stack_with_no_layer": -0.455}, "r2SCAN": {"vacuum_step_hafnia_less_silica_eV": -0.956, "slab_gap_eV": 3.396, "highest_filled_state_shares": {"O": 0.93, "Si": 0.01, "Hf": 0.0, "Po": 0.05, "In": 0.01}, "lowest_empty_state_shares": {"O": 0.46, "Si": 0.01, "Hf": 0.04, "Po": 0.49, "In": 0.0}, "threshold_shift_V": -0.671, "largest_force_left_eV_per_angstrom": 0.035, "dopants": {"In": {"effective_coordination_number": 5.18, "oxygen_bond_angstrom": 2.149, "share_of_its_oxygens_on_Si": 0.09, "share_of_its_oxygens_on_Hf": 0.82}, "Po": {"effective_coordination_number": 3.81, "oxygen_bond_angstrom": 2.098, "share_of_its_oxygens_on_Si": 0.45, "share_of_its_oxygens_on_Hf": 0.35}}, "Si_O_Si_bridges": 41, "oxygens_on_one_Si": 14, "O_O_bonds": 0}, "structure_from_the_learned_potentials": {"cell_angstrom": [10.5, 10.5, 30.0], "elements": "O O O Si O Si Si Si O O O O O O Si O Si Si O O O O O O Si O Si O O Si Si Si O Si O O O Si Si O O O O O O O O Si O O O Si O Si O O O O O O Si O Si O Si O Si O Si O Si O O O O O O O Hf O O O O O O Hf Hf Hf O Hf O Hf O O Hf O O O O O O O O O O Hf O O Hf O O O O Hf O Hf Hf O O O O Hf O Hf O O Hf O O O Hf Hf O O Hf Hf Hf Hf O Hf Hf O O Hf O O Po Po O O O Po Po In Po O O O O O O O O O Po O In", "tags": "10100011111111100111100011000101010111110011101110101110000000100111000011211211212212221111122212121121122211221111222221211221111121222221222111111111111111111111111", "positions_angstrom": [[4.413, 4.607, 12.726], [4.009, 0.845, 6.008], [5.312, 1.655, 10.808], [4.506, 9.771, 6.122], [3.148, 3.468, 6.475], [2.521, 4.906, 7.071], [4.41, 6.216, 9.326], [9.347, 2.969, 9.481], [5.716, 10.164, 12.625], [10.04, 6.649, 12.911], [1.502, 2.514, 12.089], [0.045, 0.358, 11.549], [3.287, 7.047, 10.14], [8.869, 9.186, 12.84], [7.452, 4.199, 17.006], [4.399, 2.02, 8.368], [7.486, 9.611, 6.314], [3.917, 1.874, 9.972], [5.849, 4.166, 16.914], [2.758, 0.783, 10.552], [7.833, 0.487, 11.224], [7.993, 0.663, 6.173], [10.472, 0.589, 6.557], [8.596, 8.468, 5.9], [6.21, 0.342, 11.242], [8.442, 7.534, 14.837], [9.773, 7.464, 6.455], [3.448, 8.718, 5.411], [9.188, 4.302, 8.585], [1.621, 0.866, 11.81], [3.411, 1.947, 7.07], [9.564, 7.974, 13.693], [0.634, 7.739, 5.566], [1.642, 3.53, 10.789], [2.069, 1.305, 7.728], [2.219, 10.463, 13.001], [2.356, 7.338, 12.477], [9.12, 10.018, 11.478], [1.92, 6.766, 11.039], [8.433, 3.11, 10.794], [2.666, 6.396, 6.363], [0.243, 10.16, 8.953], [9.084, 8.903, 10.294], [3.128, 3.27, 10.225], [1.501, 5.148, 11.059], [9.349, 5.873, 6.383], [5.791, 9.771, 10.07], [9.048, 6.686, 16.076], [0.867, 7.714, 10.263], [8.902, 1.745, 8.451], [7.345, 2.353, 13.204], [9.834, 4.478, 7.096], [5.236, 5.249, 10.314], [7.984, 3.569, 12.292], [0.443, 2.97, 9.836], [1.863, 9.152, 7.251], [10.144, 7.732, 8.032], [6.03, 9.548, 5.541], [9.42, 3.087, 6.291], [0.948, 4.583, 7.245], [9.185, 1.55, 6.851], [3.348, 5.159, 8.429], [5.523, 5.457, 11.91], [7.209, 9.273, 7.877], [2.166, 7.961, 6.137], [5.481, 7.033, 12.389], [10.366, 8.603, 9.372], [9.303, 3.837, 13.203], [1.078, 0.036, 7.613], [4.611, 9.432, 7.72], [5.838, 8.989, 8.675], [5.655, 7.423, 9.063], [3.258, 4.399, 16.924], [2.871, 2.161, 18.338], [1.745, 4.325, 24.536], [3.089, 0.862, 20.52], [0.707, 7.798, 20.89], [4.184, 0.816, 24.586], [10.011, 0.636, 19.315], [8.256, 4.221, 20.911], [1.78, 2.579, 22.58], [5.732, 4.323, 20.966], [1.744, 0.825, 24.533], [6.996, 7.82, 24.537], [0.565, 0.772, 20.935], [5.621, 4.32, 23.063], [0.373, 4.322, 23.061], [8.29, 6.068, 24.161], [0.745, 4.302, 20.966], [6.952, 2.713, 20.411], [3.291, 6.423, 18.524], [2.108, 6.048, 20.429], [1.488, 0.534, 15.982], [4.186, 4.318, 24.587], [5.621, 0.818, 23.064], [9.434, 0.821, 24.589], [2.607, 5.701, 14.804], [1.782, 9.57, 22.579], [8.684, 6.481, 19.641], [9.437, 4.32, 24.586], [0.698, 5.977, 18.946], [5.72, 5.987, 18.976], [9.753, 2.573, 22.771], [0.274, 8.705, 14.474], [0.766, 9.575, 18.931], [8.288, 9.568, 24.162], [9.758, 9.573, 22.773], [4.505, 2.568, 22.773], [7.096, 9.829, 20.47], [3.113, 4.256, 20.088], [7.031, 6.071, 22.578], [9.756, 6.071, 22.767], [3.31, 7.724, 20.682], [4.523, 4.377, 18.529], [5.918, 9.775, 18.924], [1.956, 9.53, 14.918], [8.287, 2.57, 24.164], [4.506, 9.567, 22.771], [7.032, 9.565, 22.58], [6.996, 4.322, 24.534], [1.746, 7.819, 24.53], [4.385, 0.792, 18.818], [1.782, 6.067, 22.574], [10.053, 7.814, 19.094], [2.412, 8.198, 16.399], [4.506, 6.068, 22.771], [0.37, 0.824, 23.063], [5.852, 0.892, 20.969], [8.129, 3.356, 15.814], [6.162, 7.886, 20.771], [2.168, 9.461, 20.447], [1.932, 2.57, 20.25], [9.438, 7.818, 24.583], [0.247, 2.504, 18.972], [0.373, 7.819, 23.058], [5.624, 7.818, 23.064], [3.037, 6.067, 24.159], [3.036, 2.57, 24.162], [4.186, 7.817, 24.587], [7.026, 5.901, 20.52], [3.038, 9.567, 24.161], [7.03, 2.569, 22.581], [6.993, 0.819, 24.534], [4.788, 7.92, 18.966], [7.003, 4.844, 12.203], [5.384, 8.07, 16.999], [8.728, 1.793, 14.726], [4.154, 8.654, 12.311], [4.601, 0.44, 16.758], [0.573, 3.236, 15.202], [7.958, 5.732, 16.781], [0.536, 4.827, 13.836], [5.698, 9.617, 15.727], [9.733, 4.436, 19.468], [1.981, 6.298, 16.786], [3.988, 8.897, 14.346], [8.792, 9.327, 19.534], [3.634, 2.765, 14.758], [3.431, 9.451, 18.862], [7.602, 0.517, 15.762], [5.454, 2.576, 19.005], [7.96, 3.676, 18.469], [8.261, 1.162, 20.123], [10.303, 5.756, 15.542], [4.395, 4.562, 14.84], [9.744, 7.652, 17.156], [2.21, 2.41, 16.262]]}, "structure_after_r2SCAN": {"cell_angstrom": [10.5, 10.5, 30.0], "elements": "O O O Si O Si Si Si O O O O O O Si O Si Si O O O O O O Si O Si O O Si Si Si O Si O O O Si Si O O O O O O O O Si O O O Si O Si O O O O O O Si O Si O Si O Si O Si O Si O O O O O O O Hf O O O O O O Hf Hf Hf O Hf O Hf O O Hf O O O O O O O O O O Hf O O Hf O O O O Hf O Hf Hf O O O O Hf O Hf O O Hf O O O Hf Hf O O Hf Hf Hf Hf O Hf Hf O O Hf O O Po Po O O O Po Po In Po O O O O O O O O O Po O In", "tags": "10100011111111100111100011000101010111110011101110101110000000100111000011211211212212221111122212121121122211221111222221211221111121222221222111111111111111111111111", "positions_angstrom": [[4.369, 4.686, 12.758], [4.009, 0.845, 6.008], [5.28, 1.684, 10.8], [4.506, 9.771, 6.122], [3.148, 3.468, 6.475], [2.521, 4.906, 7.071], [4.403, 6.225, 9.328], [9.322, 2.974, 9.482], [5.669, 10.207, 12.603], [9.945, 6.738, 12.912], [1.486, 2.53, 12.103], [0.008, 0.404, 11.516], [3.267, 7.063, 10.118], [8.805, 9.286, 12.819], [7.392, 4.373, 16.964], [4.399, 2.02, 8.368], [7.486, 9.611, 6.314], [3.891, 1.898, 9.962], [5.787, 4.382, 16.905], [2.735, 0.798, 10.537], [7.792, 0.526, 11.166], [7.993, 0.663, 6.173], [10.472, 0.589, 6.557], [8.596, 8.468, 5.9], [6.173, 0.366, 11.22], [8.363, 7.689, 14.827], [9.773, 7.464, 6.455], [3.448, 8.718, 5.411], [9.188, 4.302, 8.585], [1.586, 0.892, 11.784], [3.411, 1.947, 7.07], [9.494, 8.078, 13.674], [0.634, 7.739, 5.566], [1.613, 3.548, 10.808], [2.069, 1.305, 7.728], [2.182, 10.475, 12.962], [2.338, 7.368, 12.461], [9.08, 10.07, 11.439], [1.911, 6.786, 11.029], [8.375, 3.14, 10.77], [2.666, 6.396, 6.363], [0.243, 10.16, 8.953], [9.062, 8.925, 10.283], [3.09, 3.286, 10.218], [1.482, 5.169, 11.085], [9.349, 5.873, 6.383], [5.75, 9.779, 10.063], [8.986, 6.881, 16.083], [0.845, 7.725, 10.266], [8.902, 1.745, 8.451], [7.346, 2.384, 13.186], [9.834, 4.478, 7.096], [5.21, 5.269, 10.338], [7.974, 3.616, 12.276], [0.41, 2.982, 9.865], [1.863, 9.152, 7.251], [10.144, 7.732, 8.032], [6.03, 9.548, 5.541], [9.42, 3.087, 6.291], [0.948, 4.583, 7.245], [9.185, 1.55, 6.851], [3.348, 5.159, 8.429], [5.494, 5.501, 11.932], [7.209, 9.273, 7.877], [2.166, 7.961, 6.137], [5.442, 7.086, 12.385], [10.347, 8.612, 9.37], [9.324, 3.9, 13.126], [1.078, 0.036, 7.613], [4.611, 9.432, 7.72], [5.838, 8.989, 8.675], [5.655, 7.423, 9.063], [3.198, 4.552, 16.961], [2.772, 2.284, 18.345], [1.703, 4.541, 24.527], [3.046, 1.069, 20.543], [0.659, 7.994, 20.864], [4.142, 1.032, 24.577], [9.944, 0.843, 19.324], [8.194, 4.427, 20.849], [1.738, 2.794, 22.57], [5.682, 4.542, 20.941], [1.702, 1.041, 24.523], [6.955, 8.035, 24.528], [0.518, 0.988, 20.926], [5.58, 4.535, 23.054], [0.332, 4.538, 23.052], [8.248, 6.284, 24.152], [0.678, 4.521, 20.94], [6.889, 2.912, 20.4], [3.24, 6.609, 18.523], [2.057, 6.253, 20.421], [1.388, 0.676, 15.894], [4.145, 4.534, 24.578], [5.579, 1.033, 23.055], [9.393, 1.037, 24.579], [2.532, 5.798, 14.801], [1.74, 9.786, 22.569], [8.642, 6.696, 19.642], [9.396, 4.536, 24.577], [0.65, 6.19, 18.897], [5.691, 6.212, 18.963], [9.711, 2.789, 22.762], [0.222, 8.794, 14.438], [0.713, 9.792, 18.928], [8.246, 9.784, 24.153], [9.716, 9.789, 22.764], [4.463, 2.784, 22.764], [7.036, 10.043, 20.462], [3.048, 4.446, 20.071], [6.99, 6.286, 22.568], [9.714, 6.286, 22.758], [3.254, 7.924, 20.683], [4.493, 4.606, 18.542], [5.879, 9.977, 18.898], [1.889, 9.63, 14.911], [8.245, 2.786, 24.154], [4.465, 9.783, 22.761], [6.991, 9.78, 22.57], [6.954, 4.538, 24.524], [1.704, 8.035, 24.521], [4.332, 0.989, 18.853], [1.741, 6.283, 22.565], [9.993, 8.039, 19.086], [2.308, 8.317, 16.405], [4.465, 6.284, 22.761], [0.329, 1.039, 23.054], [5.784, 1.099, 20.944], [7.98, 3.569, 15.682], [6.099, 8.105, 20.763], [2.11, 9.671, 20.449], [1.87, 2.764, 20.254], [9.396, 8.034, 24.574], [0.187, 2.706, 18.959], [0.332, 8.035, 23.049], [5.583, 8.033, 23.054], [2.996, 6.283, 24.15], [2.995, 2.785, 24.153], [4.145, 8.033, 24.578], [6.979, 6.125, 20.52], [2.996, 9.782, 24.152], [6.988, 2.784, 22.571], [6.952, 1.034, 24.524], [4.732, 8.126, 18.972], [6.969, 4.878, 12.232], [5.316, 8.26, 16.996], [8.63, 1.93, 14.765], [4.114, 8.697, 12.349], [4.508, 0.63, 16.753], [0.509, 3.44, 15.3], [7.916, 5.904, 16.776], [0.461, 4.966, 13.877], [5.606, 9.811, 15.756], [9.676, 4.631, 19.418], [1.904, 6.416, 16.81], [3.937, 8.979, 14.363], [8.742, 9.537, 19.551], [3.542, 2.883, 14.777], [3.379, 9.655, 18.877], [7.493, 0.693, 15.812], [5.381, 2.787, 18.999], [7.936, 3.806, 18.392], [8.201, 1.365, 20.138], [10.261, 5.977, 15.559], [4.296, 4.671, 14.853], [9.652, 7.873, 17.152], [2.137, 2.534, 16.307]]}, "run_times": ["melt and quench of 2 cells with the learned potential PET-MAD, 64 runs (167 atoms): 2,156 to 4,934 s each on 4 vCPUs (AMD EPYC, Intel Xeon).", "r²SCAN relaxation, 125 runs (167 atoms): 555 to 2,486 s each on 16 vCPUs (AMD EPYC, Intel Xeon).", "HSE06 single point, 4 runs (167 atoms): 668 to 1,699 s each on 16 vCPUs (AMD EPYC, Intel Xeon)."]}